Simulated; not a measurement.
{"subject": "Diffusion of N as an interstitial along the coincidence interface of B20 CoSi(001) with N-terminated TiN(111)", "series": ["Interstitials diffusing along the coincidence interface of B20 CoSi(001) with N-terminated TiN(111), in which the moving element changes", "Diffusion of N as an interstitial along interfaces of CoSi (B20), in which the liner or cap changes"], "method": "Plane-wave PAW r²SCAN, at a cutoff of 510 eV, with no spin–orbit coupling, zero-point energy, tunnelling or entropy. The periodic cell has 249 sites and one defect, 8.8 Å from its images. Its size is fixed, as are the atoms at its second interface, 13.5 Å away through the CoSi and 8.8 Å on the other side. The perfect crystal's cell has 128 sites, and meshes that are about as dense. A learned potential proposed the defect's forms and the hops between them, some of several atoms at once, from 4.5 Å into the CoSi, where heights are negative, to 1.0 Å beyond the interface. The guest wasn't tried on the sites of the TiN or inside that, where it may lie lower. An optimiser of ours then relaxed on r²SCAN's forces the forms that might be lowest, and the forms and saddles of the lowest routes, aiming at 0.03 eV/Å, on 3 k-points and with a Gaussian smearing of 0.25 eV. Those runs had no spin. For some lesser hop it found only a path that stays under the route's top, and no saddle. Hops in which atoms pass from site to site in a ring round the cell, or that take an antisite about half its width from the rest of the defect, were left out. Each relaxed hop was traced from end to end, in steps that move no atom by more than about 1 Å, so a short one may have no points but its ends and its top. No frequencies were calculated. Each energy is a single point on 24 k-points, with a search for lower electronic states, extrapolated from a smearing of 0.15 eV. There the program solves a few k-points and interpolates to the rest, and the search's trials take a coarser mesh. The other methods are such single points on r²SCAN's deciding structures, on 24 k-points, scaled to their own volume of CoSi: PBEsol (480 eV, lengths × 1.0007) and RPBE (480 eV, lengths × 1.0174). Lengths, charges and moments are r²SCAN's. A route is a chain of hops that carries N on without end, at least partly along the named direction, and its migration barrier is its highest point over that defect's lowest form. Each migration barrier counts from the lowest state in its own cell, so where the interface binds the mover it can have a higher one than the crystal and still carry more.", "known_errors": "In random cases without a gap, a second search, twice as hard and on another potential, changed the easiest direction's value by 0.03 eV on average (2% of the mean value), and by over 0.1 eV in 4 of 32, and the other direction's by 0.02 eV on average (1% of the mean value), and by over 0.1 eV in 3 of 32. In tests, mostly of metals' grain boundaries, a new search in a cell of about twice the area changed the easiest direction's value by 0.15 eV on average (8% of the mean value), and by over 0.1 eV in 7 of 12, and the other direction's by 0.13 eV on average (6% of the mean value), and by over 0.1 eV in 3 of 11. One ordered boundary or interface at 0 K isn't a real one, which is more disordered and has many routes.", "lab_check": "This sort missed its lab check, of activation energies along wires' interfaces. Differences between liners or caps were off by 0.39 eV, or 128% of their measured size. Real liners and caps are often amorphous, and ours are crystals.", "clean_interface": {"method": "r²SCAN", "surface_cells_of_wire_and_partner": [6, 15], "angle_between_their_shortest_lattice_vectors_deg": 0.0, "wire_strain_percent": 0, "partner_principal_strains_percent": [1.5, -2.4], "wire_thickness_A": 13.5, "partner_thickness_A": 8.8, "wire_atoms_in_a_full_layer": 24, "wire_atoms_added_at_the_interface": 0, "wires_outer_layers": [{"atoms": 24, "spacing_from_the_partners_first_layer_A": 2.03}], "pairs_across_the_interface": {"Co-N": {"shortest_A": 1.83, "within_2.36_A": {"pairs_per_nm2": 7.8, "mean_A": 1.98}}, "Co-Ti": {"shortest_A": 2.67, "within_3.43_A": {"pairs_per_nm2": 9.5, "mean_A": 3.05}}, "Si-N": {"shortest_A": 1.73, "within_2.18_A": {"pairs_per_nm2": 6.9, "mean_A": 1.8}}, "Si-Ti": {"shortest_A": 2.82, "within_3.25_A": {"pairs_per_nm2": 9.5, "mean_A": 3.06}}}, "work_of_separation_J_m2": 1.67, "work_of_adhesion_against_a_perfect_face_J_m2": 1.67, "work_of_parting_one_layer_within_the_wire_J_m2": 3.31, "doubts": ["Some of these results are doubtful; see the notes after them."], "found_by": "learned potentials' searches over translations and the number of the wire's formula units, with the lowest forms relaxed in r²SCAN. The orientation and termination were chosen, and the interface was kept sharp.", "notes_on_the_results": {"doubts": ["It has an electronic state 0.53 eV a cell below the one in which it was relaxed."]}}, "doubts": ["Some of these results are doubtful; see the notes after them."], "in_the_perfect_crystal": [{"defect": "N as an interstitial", "searched": {"PET-MAD": {"starts": 27, "forms": 2, "paths": 32}, "r²SCAN": {"forms": 2, "paths": 2}}, "forms": [{"form": "A", "N": {"neighbours_A": {"Si": [1.69, 1.7], "Co": [1.8, 1.98, 2.07]}, "next_atom_beyond_those_A": 2.69, "Voronoi_volume_A3": 7.5, "Bader_charge_e": -2.02, "moment_muB": 0.01}, "over_the_lowest_form_eV": {"r²SCAN": 0.0}}, {"form": "B", "N": {"neighbours_A": {"Si": [1.87, 1.87, 1.87], "Co": [1.91, 1.91, 1.91]}, "next_atom_beyond_those_A": 2.75, "Voronoi_volume_A3": 6.8, "Bader_charge_e": -2.11, "moment_muB": 0.08}, "over_the_lowest_form_eV": {"r²SCAN": 0.96}}], "main_hops": [{"hop": 1, "between_forms": ["A", "A"], "atoms_that_move_A": [["N", 1.71]], "N_at_the_top": {"neighbours_A": {"Si": [1.68, 1.81, 2.19], "Co": [1.77, 1.84]}, "next_atom_beyond_those_A": 2.78, "Voronoi_volume_A3": 7.6, "Bader_charge_e": -2.04}, "top_over_its_two_ends_eV": {"r²SCAN": [1.09, 1.09]}, "top_over_the_lowest_form_eV": {"r²SCAN": 1.09}}, {"hop": 2, "between_forms": ["A", "B"], "atoms_that_move_A": [["N", 1.51]], "N_at_the_top": {"neighbours_A": {"Si": [1.73, 1.82, 2.1], "Co": [1.84, 1.92, 2.24]}, "next_atom_beyond_those_A": 2.69, "Voronoi_volume_A3": 7.1, "Bader_charge_e": -2.02, "moment_muB": 0.02}, "top_over_its_two_ends_eV": {"r²SCAN": [1.09, 0.13]}, "top_over_the_lowest_form_eV": {"r²SCAN": 1.09}}], "lowest_route_in_any_direction": {"hops_in_a_repeat": 6, "repeat_A": 4.38, "highest_hop": 2, "migration_barrier_eV": {"r²SCAN": 1.09, "PBEsol": 0.98, "RPBE": 0.94}}}], "at_the_interface": [{"defect": "N as an interstitial", "searched": {"PET-MAD": {"starts": 224, "forms": 156, "paths": 662}, "r²SCAN": {"forms": 22, "paths": 9, "further_tops_looked_at": 39}}, "forms": [{"form": "A", "N": {"height_A": -1.31, "neighbours_A": {"Si": [1.74, 1.74], "Co": [1.91, 2.13, 2.15]}, "next_atom_beyond_those_A": 2.76, "Voronoi_volume_A3": 8.9, "Bader_charge_e": -2.02, "moment_muB": 0.01}, "over_the_lowest_form_eV": {"r²SCAN": 0.0}}, {"form": "B", "N": {"height_A": -1.35, "neighbours_A": {"Si": [1.73, 1.75], "Co": [1.9, 1.97, 2.04]}, "next_atom_beyond_those_A": 2.59, "Voronoi_volume_A3": 8.2, "Bader_charge_e": -2.0, "moment_muB": 0.01}, "over_the_lowest_form_eV": {"r²SCAN": 0.7}}, {"form": "C", "N": {"height_A": -1.26, "neighbours_A": {"Si": [1.77, 1.81], "Co": [1.94, 2.03]}, "next_atom_beyond_those_A": 2.58, "Voronoi_volume_A3": 9.0, "Bader_charge_e": -1.91, "moment_muB": -0.0}, "atoms_between_sites": ["Co", "N"], "host_atoms_well_off_their_sites": 1, "over_the_lowest_form_eV": {"r²SCAN": 0.82}}, {"form": "D", "N": {"height_A": -1.55, "neighbours_A": {"Si": [1.73, 1.78], "Co": [1.87, 1.9]}, "next_atom_beyond_those_A": 2.8, "Voronoi_volume_A3": 9.3, "Bader_charge_e": -1.94, "moment_muB": -0.02}, "over_the_lowest_form_eV": {"r²SCAN": 1.16}}, {"form": "E", "N": {"height_A": -1.93, "neighbours_A": {"Si": [1.75, 1.82], "Co": [1.85, 1.96, 2.14]}, "next_atom_beyond_those_A": 2.86, "Voronoi_volume_A3": 8.5, "Bader_charge_e": -1.91, "moment_muB": 0.01}, "over_the_lowest_form_eV": {"r²SCAN": 1.34}}, {"form": "F", "N": {"height_A": -1.38, "neighbours_A": {"Si": [1.69, 1.75], "Co": [1.78]}, "next_atom_beyond_those_A": 2.19, "Voronoi_volume_A3": 8.9, "Bader_charge_e": -1.92, "moment_muB": -0.03}, "over_the_lowest_form_eV": {"r²SCAN": 1.48}}, {"form": "G", "N": {"height_A": -1.25, "neighbours_A": {"Si": [1.71, 1.71], "Co": [1.86, 2.13]}, "next_atom_beyond_those_A": 2.49, "Voronoi_volume_A3": 9.0, "Bader_charge_e": -2.01, "moment_muB": -0.02}, "over_the_lowest_form_eV": {"r²SCAN": 1.58}}, {"form": "H", "N": {"height_A": -2.14, "neighbours_A": {"Si": [1.76, 1.79], "Co": [1.83, 1.98, 2.11]}, "next_atom_beyond_those_A": 2.65, "Voronoi_volume_A3": 8.2, "Bader_charge_e": -1.95, "moment_muB": -0.04}, "over_the_lowest_form_eV": {"r²SCAN": 1.89}}], "main_hops": [{"hop": 1, "between_forms": ["F", "C"], "atoms_that_move_A": [["N", 2.55]], "N_at_the_top": {"height_A": -1.34, "neighbours_A": {"Si": [1.7, 1.71, 1.95], "Co": [2.04]}, "next_atom_beyond_those_A": 2.4, "Voronoi_volume_A3": 8.8, "Bader_charge_e": -2.22, "moment_muB": 0.0}, "top_over_its_two_ends_eV": {"r²SCAN": [0.54, 1.2]}, "top_over_the_lowest_form_eV": {"r²SCAN": 2.02}}, {"hop": 2, "between_forms": ["A", "H"], "atoms_that_move_A": [["N", 1.59]], "N_at_the_top": {"height_A": -1.64, "neighbours_A": {"Si": [1.74, 2.0], "Co": [1.78, 1.83]}, "next_atom_beyond_those_A": 2.32, "Voronoi_volume_A3": 8.6, "Bader_charge_e": -1.83, "moment_muB": 0.07}, "top_over_its_two_ends_eV": {"r²SCAN": [2.22, 0.33]}, "top_over_the_lowest_form_eV": {"r²SCAN": 2.22}}, {"hop": 3, "between_forms": ["G", "E"], "atoms_that_move_A": [["N", 1.58]], "N_at_the_top": {"height_A": -1.7, "neighbours_A": {"Si": [1.7], "Co": [1.74]}, "next_atom_beyond_those_A": 2.07, "Voronoi_volume_A3": 9.2, "Bader_charge_e": -1.6, "moment_muB": 0.06}, "top_over_its_two_ends_eV": {"r²SCAN": [0.86, 1.1]}, "top_over_the_lowest_form_eV": {"r²SCAN": 2.44}}, {"hop": 4, "between_forms": ["D", "B"], "atoms_that_move_A": [["N", 2.74]], "N_at_the_top": {"height_A": -1.81, "neighbours_A": {"Si": [1.72, 1.91], "Co": [1.84, 1.86]}, "next_atom_beyond_those_A": 2.43, "Voronoi_volume_A3": 8.4, "Bader_charge_e": -1.83, "moment_muB": 0.02}, "top_over_its_two_ends_eV": {"r²SCAN": [1.32, 1.77]}, "top_over_the_lowest_form_eV": {"r²SCAN": 2.48}}], "lowest_route_along_[100]": {"hops_in_a_repeat": 10, "repeat_A": {"[100]": 4.38, "[010]": 13.15}, "highest_hop": 4, "migration_barrier_eV": {"r²SCAN": 2.48, "PBEsol": 1.86, "RPBE": 1.96}}, "lowest_route_along_[010]": {"hops_in_a_repeat": 10, "repeat_A": {"[100]": 4.38, "[010]": 13.15}, "highest_hop": 4, "migration_barrier_eV": {"r²SCAN": 2.48, "PBEsol": 1.86, "RPBE": 1.96}}}], "result": {"in the perfect crystal": {"migration_barrier_eV": {"r²SCAN": 1.09, "PBEsol": 0.98, "RPBE": 0.94}}, "along [100]": {"migration_barrier_eV": {"r²SCAN": 2.48, "PBEsol": 1.86, "RPBE": 1.96}}, "along [010]": {"migration_barrier_eV": {"r²SCAN": 2.48, "PBEsol": 1.86, "RPBE": 1.96}}, "segregation_energy_eV_negative_if_bound": {"r²SCAN": -3.19, "PBEsol": -2.78, "RPBE": -2.84}, "easiest_top_over_the_lowest_state_in_the_perfect_crystal_eV": {"r²SCAN": -0.71, "PBEsol": -0.93, "RPBE": -0.88}, "easiest_direction_less_the_perfect_crystal_eV": {"r²SCAN": 1.38, "PBEsol": 0.88, "RPBE": 1.02}, "agreement": "The methods agree on the sign. In r²SCAN, PBEsol and RPBE the migration barrier is higher along the interface. They span 0.50 eV, or 36% of the largest.", "with_the_segregation_energy_counted": {"about": "That difference plus the segregation energy is the change in the activation energy of the flux that this defect carries, while it's dilute and in equilibrium with the perfect crystal. A strongly bound one soon fills its sites, and then gains less. Another defect may carry more.", "easiest_direction_less_the_perfect_crystal_eV": {"r²SCAN": -1.8, "PBEsol": -1.91, "RPBE": -1.82}, "agreement": "The methods agree on the sign. In r²SCAN, PBEsol and RPBE that flux has a lower activation energy along the interface. They span 0.11 eV, or 6% of the largest."}, "log10_rates": {"about": "The common logarithm of (kT/h) exp(−E/kT), per second, with that migration barrier as E. The prefactor is assumed, and entropies and correlation are left out, so it may be off by a few powers of ten. It's for a defect that is already there.", "at_100_C": {"easiest direction": {"r²SCAN": -20.6, "PBEsol": -12.2, "RPBE": -13.6, "spread": 8.4}, "perfect crystal": {"r²SCAN": -1.8, "PBEsol": -0.3, "RPBE": 0.2, "spread": 2.0}}, "at_400_C": {"easiest direction": {"r²SCAN": -5.4, "PBEsol": -0.8, "RPBE": -1.5, "spread": 4.6}, "perfect crystal": {"r²SCAN": 5.0, "PBEsol": 5.8, "RPBE": 6.1, "spread": 1.1}}}}, "structures": {"of": "N as an interstitial, at the interface, relaxed in r²SCAN", "cell_A": [[8.7644, 0.0, 0.0], [-4.3822, 13.1466, 0.0], [0.7467, -0.1852, 22.2947]], "interface_at_z_A": 11.15, "symbols": "Co Co Co Co Co Co Si Si Si Si Si Si Si Si Si Si Si Si Co Co Co Co Co Co Ti Ti Ti Ti Ti Ti Ti Ti Ti Ti Ti Ti Ti Ti Ti N N N N N N N N N N N N N N N Co Co Co Co Co Co Si Si Si Si Si Si Si Si Si Si Si Si Co Co Co Co Co Co Co Co Co Co Co Co Si Si Si Si Si Si Si Si Si Si Si Si Co Co Co Co Co Co Co Co Co Co Co Co Si Si Si Si Si Si Si Si Si Si Si Si Co Co Co Co Co Co Co Co Co Co Co Co Si Si Si Si Si Si Si Si Si Si Si Si Co Co Co Co Co Co Co Co Co Co Co Co Si Si Si Si Si Si Si Si Si Si Si Si Co Co Co Co Co Co N N N N N N N N N N N N N N N Ti Ti Ti Ti Ti Ti Ti Ti Ti Ti Ti Ti Ti Ti Ti N N N N N N N N N N N N N N N Ti Ti Ti Ti Ti Ti Ti Ti Ti Ti Ti Ti Ti Ti Ti N N N N N N N N N N N N N N N N", "lowest_form_A": [[2.19, 0.26, 20.64], [2.17, 4.98, 20.78], [2.13, 9.24, 20.64], [6.23, 0.25, 20.74], [6.24, 5.01, 20.77], [-2.13, 9.06, 20.65], [-3.1, 11.27, 20.81], [1.3, 2.8, 20.68], [1.28, 7.08, 20.81], [0.89, 11.25, 20.68], [5.29, 2.73, 20.65], [5.33, 7.13, 20.63], [4.17, 0.26, 21.62], [4.19, 4.74, 21.66], [4.22, 9.08, 21.67], [8.55, 0.3, 20.89], [-0.21, 4.94, 20.76], [-0.11, 9.06, 21.65], [-1.06, 11.27, 21.85], [3.29, 2.58, 21.79], [3.35, 7.0, 21.85], [3.39, 11.31, 21.54], [7.63, 2.66, 21.03], [-0.96, 6.96, 21.7], [0.03, 7.05, 18.05], [7.4, 4.31, 18.06], [-1.31, 9.66, 18.14], [5.98, 6.96, 17.9], [4.49, 4.38, 17.97], [-2.78, 12.29, 18.07], [4.48, 9.56, 18.07], [3.06, 6.92, 18.03], [1.6, 4.38, 18.03], [0.09, 1.75, 17.89], [3.06, 12.15, 18.19], [1.58, 9.6, 18.06], [6.02, 1.68, 18.02], [0.12, 12.3, 17.92], [3.07, 1.72, 18.06], [-1.41, 7.95, 19.09], [5.95, 5.24, 18.94], [-2.85, 10.47, 19.24], [4.56, 7.7, 19.06], [3.01, 5.2, 19.04], [8.91, 0.1, 19.11], [3.03, 10.43, 19.18], [1.57, 7.88, 19.21], [0.08, 5.27, 19.01], [7.46, 2.6, 19.04], [5.96, -0.02, 18.96], [0.19, 10.66, 19.1], [4.57, 2.64, 19.04], [3.08, 0.03, 19.01], [1.53, 2.6, 18.97], [4.82, 10.54, 0.62], [0.28, 1.77, 0.3], [0.42, 6.2, 0.62], [0.46, 10.61, 0.62], [4.83, 1.88, 0.5], [4.83, 6.25, 0.67], [-3.14, 12.88, 0.62], [1.23, 4.11, 0.63], [1.29, 8.49, 0.71], [1.32, 12.82, 0.6], [5.76, 4.08, 0.53], [5.7, 8.43, 0.66], [-1.68, 10.61, 1.56], [2.69, 1.85, 1.48], [2.69, 6.24, 1.55], [2.67, 10.67, 1.46], [7.02, 1.88, 1.27], [-1.69, 6.2, 1.45], [-0.82, 12.79, 1.54], [3.59, 4.0, 1.54], [3.57, 8.41, 1.58], [3.54, 12.78, 1.51], [-0.84, 3.96, 1.53], [-0.82, 8.38, 1.56], [1.34, 0.56, 2.77], [1.35, 4.9, 2.8], [1.36, 9.32, 2.82], [5.75, 0.56, 2.74], [5.76, 4.9, 2.77], [5.74, 9.3, 2.82], [4.87, 11.46, 2.84], [0.47, 2.66, 2.8], [0.5, 7.06, 2.86], [0.5, 11.47, 2.84], [4.9, 2.67, 2.79], [4.89, 7.06, 2.86], [3.51, 0.5, 3.65], [3.51, 4.86, 3.66], [3.5, 9.27, 3.68], [7.87, 0.51, 3.62], [-0.87, 4.86, 3.65], [-0.87, 9.25, 3.69], [-1.74, 11.5, 3.72], [2.62, 2.72, 3.68], [2.64, 7.11, 3.72], [2.64, 11.5, 3.7], [7.01, 2.72, 3.67], [-1.74, 7.1, 3.71], [4.84, 10.59, 4.97], [0.45, 1.81, 4.96], [0.45, 6.2, 4.99], [0.45, 10.59, 4.97], [4.84, 1.81, 4.95], [4.84, 6.19, 4.97], [-3.06, 12.82, 5.01], [1.32, 4.05, 5.0], [1.32, 8.44, 5.03], [1.31, 12.82, 5.01], [5.7, 4.04, 5.0], [5.72, 8.44, 5.03], [-1.66, 10.63, 5.87], [2.71, 1.85, 5.83], [2.7, 6.24, 5.84], [2.7, 10.64, 5.85], [7.07, 1.87, 5.82], [-1.67, 6.25, 5.84], [-0.82, 12.76, 5.88], [3.56, 3.98, 5.86], [3.56, 8.39, 5.88], [3.56, 12.77, 5.87], [-0.82, 4.01, 5.87], [-0.81, 8.4, 5.92], [1.42, 0.53, 7.12], [1.39, 4.93, 7.14], [1.37, 9.32, 7.12], [5.76, 0.53, 7.1], [5.78, 4.9, 7.12], [5.83, 9.3, 7.16], [4.93, 11.46, 7.16], [0.54, 2.7, 7.14], [0.52, 7.1, 7.26], [0.5, 11.43, 7.28], [4.89, 2.64, 7.22], [4.9, 7.07, 7.16], [3.58, 0.44, 8.08], [3.5, 4.81, 8.0], [3.44, 9.21, 8.04], [7.87, 0.52, 7.97], [-0.86, 4.88, 8.05], [-0.77, 9.23, 8.19], [-1.67, 11.43, 8.15], [2.68, 2.7, 8.08], [2.64, 7.1, 8.07], [2.65, 11.56, 8.06], [7.04, 2.77, 8.07], [-1.72, 7.06, 8.04], [4.81, 10.53, 9.17], [0.44, 1.84, 9.16], [0.53, 6.16, 9.32], [0.16, 10.42, 10.12], [4.86, 1.8, 9.4], [4.81, 6.13, 9.17], [-3.08, 12.86, 9.33], [1.36, 4.05, 9.37], [1.26, 8.17, 10.32], [1.17, 13.03, 10.41], [5.68, 4.03, 9.35], [5.67, 8.38, 9.35], [-2.07, 10.48, 10.39], [2.38, 1.88, 10.36], [2.75, 6.05, 10.22], [3.02, 10.37, 10.48], [7.15, 1.83, 10.18], [6.79, 5.98, 10.4], [-1.09, 12.85, 10.29], [3.61, 3.86, 10.4], [3.62, 8.19, 10.2], [3.67, 12.78, 10.16], [-0.67, 4.06, 10.38], [-1.07, 8.09, 10.28], [7.37, 2.62, 11.78], [1.5, 13.08, 12.11], [6.01, 5.42, 11.96], [4.47, 2.7, 11.92], [3.02, 0.01, 12.08], [4.45, 7.93, 12.0], [3.02, 5.26, 11.82], [1.62, 2.47, 11.92], [8.82, -0.08, 11.99], [3.0, 10.5, 12.17], [1.53, 7.85, 12.06], [0.04, 5.17, 11.94], [0.18, 10.52, 12.04], [-1.36, 7.89, 12.1], [-2.75, 10.5, 12.02], [0.13, 3.48, 12.88], [7.43, 0.86, 12.97], [-1.32, 6.17, 13.12], [5.92, 3.56, 12.97], [4.47, 1.01, 13.0], [5.95, 8.75, 13.05], [4.52, 6.2, 12.98], [3.02, 3.53, 12.99], [1.55, 0.84, 13.07], [4.53, 11.43, 13.02], [3.05, 8.71, 13.04], [1.5, 6.08, 13.01], [1.55, 11.38, 13.2], [0.08, 8.82, 12.99], [-1.3, 11.46, 13.0], [7.42, 4.35, 14.26], [5.95, 1.77, 14.25], [5.94, 7.02, 14.32], [4.48, 4.41, 14.24], [3.03, 1.76, 14.3], [4.49, 9.63, 14.36], [3.01, 6.99, 14.3], [1.55, 4.34, 14.25], [0.09, 1.72, 14.27], [3.05, 12.26, 14.34], [1.56, 9.61, 14.39], [0.13, 6.99, 14.34], [0.1, 12.25, 14.38], [-1.34, 9.64, 14.36], [-2.81, 12.23, 14.34], [0.11, 5.2, 15.54], [7.4, 2.64, 15.44], [-1.34, 7.89, 15.54], [5.95, 5.27, 15.48], [4.5, 2.63, 15.49], [-2.81, 10.49, 15.58], [4.47, 7.87, 15.54], [3.03, 5.25, 15.47], [1.57, 2.61, 15.48], [8.86, -0.06, 15.57], [3.05, 10.49, 15.61], [1.56, 7.87, 15.55], [5.97, 0.03, 15.52], [0.09, 10.48, 15.59], [3.03, -0.01, 15.52], [-1.33, 6.12, 16.71], [5.96, 3.5, 16.68], [5.96, 8.77, 16.77], [4.47, 6.1, 16.71], [3.02, 3.5, 16.71], [4.5, 11.36, 16.82], [3.03, 8.72, 16.81], [1.56, 6.12, 16.74], [0.1, 3.5, 16.69], [7.42, 0.87, 16.7], [1.6, 11.38, 16.76], [0.1, 8.78, 16.8], [4.5, 0.91, 16.72], [-1.37, 11.39, 16.77], [1.58, 0.86, 16.74], [1.94, 11.58, 9.84]], "top_of_the_easiest_route_A": [[2.19, 0.26, 20.64], [2.17, 4.98, 20.78], [2.13, 9.24, 20.64], [6.23, 0.25, 20.74], [6.24, 5.01, 20.77], [-2.13, 9.06, 20.65], [-3.1, 11.27, 20.81], [1.3, 2.8, 20.68], [1.28, 7.08, 20.81], [0.89, 11.25, 20.68], [5.29, 2.73, 20.65], [5.33, 7.13, 20.63], [4.17, 0.26, 21.62], [4.19, 4.74, 21.66], [4.22, 9.08, 21.67], [8.55, 0.3, 20.89], [-0.21, 4.94, 20.76], [-0.11, 9.06, 21.65], [-1.06, 11.27, 21.85], [3.29, 2.58, 21.79], [3.35, 7.0, 21.85], [3.39, 11.31, 21.54], [7.63, 2.66, 21.03], [-0.96, 6.96, 21.7], [0.03, 7.05, 18.05], [7.4, 4.31, 18.06], [-1.31, 9.66, 18.14], [5.98, 6.96, 17.9], [4.49, 4.38, 17.97], [-2.78, 12.29, 18.07], [4.48, 9.56, 18.07], [3.06, 6.92, 18.03], [1.6, 4.38, 18.03], [0.09, 1.75, 17.89], [3.06, 12.15, 18.19], [1.58, 9.6, 18.06], [6.02, 1.68, 18.02], [0.12, 12.3, 17.92], [3.07, 1.72, 18.06], [-1.41, 7.95, 19.09], [5.95, 5.24, 18.94], [-2.85, 10.47, 19.24], [4.56, 7.7, 19.06], [3.01, 5.2, 19.04], [8.91, 0.1, 19.11], [3.03, 10.43, 19.18], [1.57, 7.88, 19.21], [0.08, 5.27, 19.01], [7.46, 2.6, 19.04], [5.96, -0.02, 18.96], [0.19, 10.66, 19.1], [4.57, 2.64, 19.04], [3.08, 0.03, 19.01], [1.53, 2.6, 18.97], [4.81, 10.54, 0.62], [0.28, 1.77, 0.3], [0.41, 6.2, 0.63], [0.45, 10.61, 0.64], [4.82, 1.87, 0.51], [4.82, 6.24, 0.68], [-3.14, 12.87, 0.63], [1.23, 4.1, 0.64], [1.28, 8.49, 0.72], [1.31, 12.82, 0.61], [5.76, 4.08, 0.54], [5.69, 8.43, 0.67], [-1.69, 10.6, 1.57], [2.67, 1.84, 1.48], [2.68, 6.24, 1.56], [2.66, 10.67, 1.47], [7.02, 1.87, 1.28], [-1.7, 6.2, 1.46], [-0.83, 12.78, 1.55], [3.58, 4.0, 1.54], [3.56, 8.41, 1.6], [3.54, 12.78, 1.52], [-0.85, 3.95, 1.54], [-0.83, 8.37, 1.58], [1.33, 0.55, 2.79], [1.34, 4.89, 2.8], [1.34, 9.32, 2.85], [5.73, 0.55, 2.76], [5.75, 4.89, 2.78], [5.73, 9.3, 2.85], [4.85, 11.45, 2.85], [0.46, 2.66, 2.81], [0.48, 7.05, 2.88], [0.48, 11.46, 2.87], [4.88, 2.66, 2.8], [4.88, 7.05, 2.87], [3.49, 0.48, 3.67], [3.49, 4.85, 3.67], [3.48, 9.26, 3.7], [7.85, 0.5, 3.64], [-0.89, 4.85, 3.66], [-0.88, 9.24, 3.72], [-1.76, 11.49, 3.74], [2.6, 2.71, 3.69], [2.62, 7.1, 3.74], [2.62, 11.5, 3.72], [7.0, 2.7, 3.69], [-1.75, 7.1, 3.74], [4.8, 10.58, 5.0], [0.43, 1.8, 4.97], [0.43, 6.18, 5.0], [0.42, 10.58, 5.01], [4.82, 1.79, 4.96], [4.81, 6.17, 4.98], [-3.09, 12.81, 5.03], [1.3, 4.05, 5.04], [1.29, 8.42, 5.08], [1.29, 12.8, 5.05], [5.68, 4.02, 5.0], [5.69, 8.42, 5.05], [-1.69, 10.62, 5.89], [2.68, 1.82, 5.83], [2.67, 6.23, 5.87], [2.65, 10.64, 5.89], [7.05, 1.84, 5.84], [-1.69, 6.22, 5.86], [-0.84, 12.74, 5.92], [3.54, 3.96, 5.87], [3.54, 8.4, 5.9], [3.52, 12.75, 5.9], [-0.84, 3.99, 5.89], [-0.8, 8.34, 6.02], [1.37, 0.51, 7.15], [1.32, 4.94, 7.2], [1.36, 9.35, 7.17], [5.74, 0.5, 7.16], [5.75, 4.85, 7.12], [5.77, 9.31, 7.15], [4.86, 11.46, 7.2], [0.5, 2.68, 7.16], [0.5, 7.12, 7.51], [0.47, 11.43, 7.4], [4.86, 2.61, 7.22], [4.86, 7.04, 7.15], [3.52, 0.45, 8.09], [3.47, 4.79, 8.0], [3.43, 9.2, 8.08], [7.82, 0.42, 8.06], [-0.89, 4.85, 8.06], [-0.86, 9.3, 8.16], [-1.75, 11.44, 8.15], [2.66, 2.68, 8.06], [2.71, 7.05, 8.08], [2.51, 11.51, 8.36], [7.0, 2.72, 8.09], [-1.82, 7.01, 8.04], [4.8, 10.54, 9.2], [0.4, 1.81, 9.17], [0.33, 5.86, 9.68], [0.32, 10.55, 10.09], [4.84, 1.76, 9.42], [4.83, 6.08, 9.16], [-3.12, 12.85, 9.38], [1.36, 3.93, 9.4], [1.53, 8.53, 10.41], [1.24, 12.81, 10.2], [5.64, 3.97, 9.35], [5.68, 8.41, 9.32], [-2.02, 10.51, 10.39], [2.36, 1.83, 10.36], [2.83, 6.03, 10.26], [2.91, 10.49, 10.38], [7.09, 1.77, 10.2], [6.7, 5.89, 10.42], [-1.08, 12.84, 10.28], [3.59, 3.81, 10.4], [3.71, 8.16, 10.23], [3.66, 12.82, 10.34], [-0.76, 3.89, 10.39], [-1.07, 8.1, 10.24], [7.37, 2.6, 11.79], [1.57, 13.03, 11.98], [6.01, 5.41, 11.99], [4.49, 2.7, 11.9], [3.03, 0.02, 12.07], [4.47, 7.93, 12.01], [3.05, 5.24, 11.84], [1.64, 2.47, 11.92], [8.9, -0.06, 12.02], [2.99, 10.52, 12.11], [1.52, 7.89, 12.03], [0.05, 5.2, 11.83], [0.17, 10.53, 12.03], [-1.36, 7.91, 12.07], [-2.74, 10.5, 12.0], [0.15, 3.48, 12.86], [7.44, 0.85, 12.95], [-1.32, 6.18, 13.12], [5.93, 3.55, 12.97], [4.5, 0.98, 12.92], [5.95, 8.76, 13.06], [4.51, 6.21, 13.0], [3.04, 3.52, 13.0], [1.57, 0.84, 13.1], [4.53, 11.42, 13.01], [3.06, 8.74, 13.04], [1.5, 6.09, 12.97], [1.56, 11.39, 13.17], [0.07, 8.83, 13.01], [-1.29, 11.46, 13.0], [7.44, 4.36, 14.24], [5.96, 1.77, 14.23], [5.95, 7.03, 14.32], [4.49, 4.41, 14.24], [3.06, 1.76, 14.29], [4.49, 9.64, 14.34], [3.0, 7.0, 14.29], [1.56, 4.36, 14.23], [0.1, 1.74, 14.27], [3.06, 12.27, 14.32], [1.57, 9.62, 14.38], [0.13, 7.01, 14.32], [0.11, 12.27, 14.35], [-1.34, 9.65, 14.35], [-2.8, 12.24, 14.34], [0.12, 5.22, 15.52], [7.42, 2.66, 15.43], [-1.33, 7.9, 15.54], [5.96, 5.27, 15.48], [4.51, 2.63, 15.48], [-2.8, 10.5, 15.57], [4.48, 7.87, 15.54], [3.04, 5.26, 15.47], [1.58, 2.63, 15.48], [8.87, -0.05, 15.56], [3.05, 10.5, 15.59], [1.57, 7.88, 15.54], [5.98, 0.04, 15.49], [0.1, 10.5, 15.58], [3.05, 0.0, 15.51], [-1.32, 6.13, 16.71], [5.97, 3.5, 16.68], [5.96, 8.78, 16.77], [4.48, 6.1, 16.71], [3.03, 3.5, 16.7], [4.5, 11.37, 16.82], [3.03, 8.73, 16.8], [1.56, 6.13, 16.74], [0.11, 3.51, 16.68], [7.42, 0.87, 16.69], [1.61, 11.39, 16.75], [0.11, 8.78, 16.8], [4.51, 0.91, 16.71], [-1.36, 11.39, 16.77], [1.59, 0.87, 16.73], [0.5, 7.66, 9.34]]}, "notes_on_the_results": {"doubts": ["For N as an interstitial, at the interface: in r²SCAN, the cell without the defect is magnetic, which may be an artefact.", "For N as an interstitial, at the interface: the final single point at its lowest form is magnetic, which lowers it by 0.63 eV in r²SCAN, and it wasn't relaxed in that state.", "For N as an interstitial, at the interface: the final single point at its highest point along [100] is magnetic, which lowers it by 0.50 eV in r²SCAN, and it wasn't relaxed in that state.", "For N as an interstitial, at the interface: the final single point at its highest point along [010] is magnetic, which lowers it by 0.50 eV in r²SCAN, and it wasn't relaxed in that state.", "r²SCAN gives CoSi moments here that are probably that functional's error, and which have moved its values at such interfaces by up to about 30%. So the other methods are the better guide."]}, "run_times": ["search for forms and paths on the learned potential PET-MAD (250 atoms): 13,742 s on 16 vCPUs (Intel Xeon).", "r²SCAN relaxations of forms, paths and saddles in the DFT code, 15 runs (250 atoms): 18 to 200 s each on one H100.", "force constants on the learned potential PET-MAD, from which DFT's optimiser starts, 10 runs (250 atoms): 132 to 631 s each on 8 vCPUs (AMD EPYC, AMD EPYC 9755, Intel Xeon).", "search for forms and paths on the learned potential PET-MAD, 12 runs (129 to 250 atoms): 3 to 5,859 s each on 8 vCPUs (AMD EPYC, AMD EPYC 9755, Intel Xeon).", "r²SCAN single point, with a search for lower electronic states, in the DFT code, 16 runs (129 to 250 atoms): 44 to 580 s each on one H100.", "PBEsol stresses of the perfect crystal, for its lattice, in the DFT code (8 atoms): 11 s on 16 vCPUs (AMD EPYC).", "PBEsol single point, with a search for lower electronic states, in the DFT code, 7 runs (129 to 250 atoms): 26 to 47 s each on one H100.", "RPBE stresses of the perfect crystal, for its lattice, in the DFT code (8 atoms): 11 s on 16 vCPUs (AMD EPYC).", "RPBE single point, with a search for lower electronic states, in the DFT code, 6 runs (129 to 250 atoms): 25 to 72 s each on one H100.", "r²SCAN single point, with a search for lower electronic states, in the DFT code, 2 runs (128 to 249 atoms): 32 to 430 s each on one H200.", "RPBE single point, with a search for lower electronic states, in the DFT code, 2 runs (128 to 249 atoms): 22 to 133 s each on one H200.", "r²SCAN relaxations of forms, paths and saddles in the DFT code, 4 runs (129 atoms): 373 to 1,451 s each on 8 vCPUs (AMD EPYC, Intel Xeon).", "PBEsol single point, with a search for lower electronic states, in the DFT code (128 atoms): 23 s on one H200."]}